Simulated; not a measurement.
{"formula": "EuMn2Sb2", "space_group": "P-3m1", "property": "Mössbauer parameters", "of": {"nucleus": "121Sb"}, "method": {"name": "r²SCAN+rVV10", "program": "dft", "known_error": "In our tests its isomer shifts missed 16 measured ones by 0.5 mm/s on average, and its quadrupole couplings missed 83 measured ones of various elements, three of them Sb's, by 10% in the median."}, "notes": ["The parameters are for atoms at rest. Velocities are for the γ ray of 37.13 keV. The coupling is eQVzz, for the ground level's tabulated quadrupole moment Q of −543 mb (Stone, IAEA, INDC(NDS)-0833, 2021).", "The hyperfine field rests on the calculated magnetic order, leaves out its orbital and dipolar parts, and isn't given as a value. At Sb in Pd₂MnSb it was 15% too large (Phys. Rev. C 13, OSTI 7362589).", "The isomer shift is against InSb, from the density at the nucleus by a straight line that is fitted to the measured shifts of 16 sites. In our tests that line put InSb itself at +0.47 mm/s, and not at zero. How well it ranks similar crystals hasn't been tested.", "Spin–orbit coupling is left out, which can move the gradients at and beside Eu and Sb. In our tests it moved some heavy elements' by next to nothing, and Bi's in Bi₂Se₃ by over half.", "The gradients are those of the magnetic state, whose order, uneven filling of the orbitals or slight distortion can give a site a gradient or an asymmetry that the structure's symmetry forbids.", "A range runs over a site's atoms, which the magnetic state makes differ.", "The remaining notes are on the crystal's structure and ground state.", "r²SCAN can make the volume of a compound of divalent Eu 5% too small.", "r²SCAN+rVV10 can give a metal moments that are too large, or that the real one lacks, and can choose the wrong order.", "r²SCAN's large moments on Mn made several metals' volumes over 5% too large in our tests."], "caution": "The crystal's structure or ground state is in some doubt; see the notes after the results.", "values": {"sites": {"Sb": {"isomer_shift_mm_per_s": 1.66, "quadrupole_coupling_mm_per_s": {"from": 0.56, "to": 0.77}, "Vzz_1e21_V_per_m2": {"from": -1.76, "to": -1.28}, "asymmetry": 0, "Vzz_axis": "along c (towards a neighbouring Mn)", "contact_hyperfine_field_T": null}}}, "structure": {"cell": {"a": 4.53, "c": 7.508}, "sites": [["Eu", "1a", 0, 0, 0], ["Mn", "2d", "1/3", "2/3", 0.3801], ["Sb", "2d", "1/3", "2/3", 0.741]], "relaxed_in": "r²SCAN+rVV10", "starting_structure": "a measured one from the Crystallography Open Database"}, "ground_state": {"method": "r²SCAN+rVV10", "program": "dft", "energy_above_hull_meV_per_atom": 0, "magnetic_order": "ferrimagnetic", "kind_of_order_is_decided_in_this_method": false}, "notes_on_the_results": {"notes": ["At Sb the calculation gives a contact hyperfine field of −21.6 to −7.0 T, counted as positive along the crystal's net spin moment.", "By Löwdin's projections, Sb's valence shell holds 1.58 s and 4.26 p electrons, of which the p orbital along the axis of Vzz holds 1.42 electrons, and the two across it 1.42 each on average. These counts move charge from anions to cations, so they compare only between sites with like neighbours, and to about 0.03 electron. In our tests an imbalance of under 0.2 electron followed the gradient poorly. In a few test crystals an s electron was worth about −19 mm/s of shift, and a p electron +1.", "The remaining notes are on the crystal's structure and ground state.", "The magnetic order is undecided, since the lowest states are too close to rank with confidence.", "In its magnetic order, a distortion shifts atoms by up to 0.02 Å, which is averaged out in the structure that is given.", "r²SCAN puts europium's filled 4f states too high, which often closes a gap, and then makes its magnetic order unreliable. In that functional the crystal's electrons nearly fill whole bands, so the real one may well be a semiconductor.", "Spin–orbit coupling takes the ground state's density of states at the Fermi level from 0.12 to 0.34 per eV per atom."]}, "run_times": {"this_property": ["r²SCAN+rVV10 single point with electric field gradients, 2 runs (5 atoms, spin-polarised): 72 s (1,728 k-points) and 92 s (3,564 k-points) on 16 vCPUs (AMD EPYC).", "r²SCAN+rVV10 single point (5 atoms, 900 k-points, spin-polarised): 42 s on 16 vCPUs (AMD EPYC).", "Together these used 55 vCPU-minutes."]}}